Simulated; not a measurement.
{"formula": "VRhSn", "space_group": "F-43m", "property": "second-order optical susceptibility", "method": {"name": "r²SCAN perturbation theory to third order, for the electrons at low frequency with the ions held", "program": "The DFT code, with our own scripts for the figures over directions", "known_error": "In our tests on CdTe, ZnGeP₂, GaAs and ZnO, whose gaps in r²SCAN are under 1.5 eV, the largest entries were 1.2, 1.2, 1.35 and 3.2 times those measured with infrared light (ZnO's by Zu et al., arXiv:2304.14532), and a smaller entry was far rougher."}, "notes": ["The response has local fields but no excitons, and keeps r²SCAN's own gap, which is about 0.6 eV on its k-mesh, though a mesh can miss the band edges.", "d is half of χ⁽²⁾, in Voigt's notation with x, y and z along a, b and c. Symmetry, and Kleinman's at low frequency, gives the entries that aren't listed, and all change sign in the inverted crystal.", "A powder's d is Kurtz and Perry's root mean square over orientations, which ignores phase matching. The largest d is a size, without its sign.", "A direction in square brackets is a lattice vector's.", "The values leave out spin–orbit coupling.", "The remaining notes are on the crystal's structure and ground state.", "In an intermetallic compound, boride, carbide or silicide of a transition metal, the gap in r²SCAN can be too wide as well as too narrow."], "values": {"powder_d_pm_per_V": 276, "largest_d_with_pump_and_harmonic_polarised_alike_pm_per_V": 377, "light_polarised_for_that_d": "along [111]", "d_pm_per_V": {"d14": 327}, "refractive_index": 5.464, "miller_ratio_pm_per_V": 0.011}, "structure": {"cell": {"a": 6.015}, "sites": [["V", "4a", 0, 0, 0], ["Rh", "4c", 0.25, 0.25, 0.25], ["Sn", "4b", 0.5, 0.5, 0.5]], "relaxed_in": "r²SCAN", "starting_structure": "a calculated one from the Open Quantum Materials Database"}, "ground_state": {"method": "r²SCAN", "program": "dft", "energy_above_hull_meV_per_atom": 69, "magnetic_order": "none"}, "notes_on_the_results": {"notes": ["Miller's ratio is the powder's d over the cube of the mean linear susceptibility. The run bounds its own numerical error at 1.01 pm/V in an entry of d."]}, "run_times": {"this_property": ["r²SCAN DFPT Raman tensors and χ⁽²⁾ with their ground state (3 atoms, 6×6×6 k-mesh, 10×10×10 k-mesh for the density and further k-points of its own for the field's response): 58 s on 16 vCPUs (Intel Xeon)."]}}